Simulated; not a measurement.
{"formula": "CoGaAlO4", "space_group": "P4_1", "property": "altermagnetism and spin splitting", "method": {"name": "r²SCAN+U (U = 2.3 eV on Co)", "program": "dft", "known_error": "Its classing of a given order agreed with a second analysis for all 137 antiferromagnets in our tests, so it is as sure as the calculated order and structure."}, "notes": ["The remaining notes are on the crystal's structure and ground state.", "In our tests on oxides, the gap in r²SCAN with a U missed measured ones by 0.5 eV on average, and was about as often too wide as too narrow.", "r²SCAN+U can choose the wrong magnetic order, or give one to a crystal that really has none.", "With a U, an order of the d orbitals can distort a crystal far more than it really does."], "values": {"is_altermagnet": false, "largest_spin_moment_within_a_sphere_μB": 2.58, "best_other_order_less_best_altermagnet_meV_per_magnetic_atom": -6.3}, "structure": {"cell": {"a": 5.818, "c": 8.104}, "sites": [["Co", "4a", 0.0002, 0.245, 0], ["Ga", "4a", 0.2566, 0.7427, 0.1243], ["Al", "4a", 0.2481, 0.4994, 0.7489], ["O", "4a", 0.0152, 0.7271, 0.7549], ["O", "4a", 0.0178, 0.268, 0.7424], ["O", "4a", 0.2674, 0.4845, 0.9842], ["O", "4a", 0.2697, 0.5138, 0.5149]], "relaxed_in": "r²SCAN+U (U = 2.3 eV on Co)", "starting_structure": "a calculated one from the Open Quantum Materials Database"}, "ground_state": {"method": "r²SCAN+U", "program": "dft", "energy_above_hull_meV_per_atom": 6, "magnetic_order": "antiferromagnetic"}, "notes_on_the_results": {"notes": ["In the calculated order, spins are parallel out to 4.95 Å, and opposed in all of the Co–Co pairs at 5.02 Å and in all at 5.04 Å. The real crystal's pattern can be another.", "It isn't an altermagnet, since a translation takes one spin's atoms to the other's, which makes the two spins' bands the same at every k-point. Of the orders that were searched, the best altermagnet lies 6.3 meV per Co higher. That compares the best order of each sort on the structure and k-points of the search's rougher runs, and so leaves out what each gains by relaxing.", "The remaining notes are on the crystal's structure and ground state.", "The crystal's structure is within 0.1 Å of space group P4_122.", "The crystal's relaxation began in space group P4_122 with 28 atoms in the primitive cell, and didn't keep that symmetry."]}}